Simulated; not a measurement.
{"formula": "Sn13O10F6", "space_group": "C2/c", "property": "electric field gradients and quadrupole couplings", "method": {"name": "r²SCAN", "program": "dft", "known_error": "In our tests on 74 crystals, 83 quadrupole couplings of various elements lay typically 10% from the measured ones, and within 25% four times in five, though small ones can be far off."}, "notes": ["The gradients are for atoms at rest. Vzz is the tensor's principal value of largest size. A coupling is the size of eQVzz/h, for the isotope's tabulated quadrupole moment Q (Stone, IAEA, INDC(NDS)-0833, 2021). A site's number counts its element's sites in the structure's order.", "Spin–orbit coupling is left out, which can move the gradients at and beside Sn. In our tests it moved some heavy elements' by next to nothing, and Bi's in Bi₂Se₃ by over half.", "The remaining notes are on the crystal's structure and ground state.", "The gap in r²SCAN is typically 20 to 30% too narrow, by our tests."], "caution": "Some of these results are doubtful; see the notes after them.", "values": {"sites": {"Sn1": {"Vzz_1e21_V_per_m2": -26.8, "asymmetry": 0.36}, "Sn2": {"Vzz_1e21_V_per_m2": -20.6, "asymmetry": 0.11}, "Sn3": {"Vzz_1e21_V_per_m2": -23.7, "asymmetry": 0.35}, "Sn4": {"Vzz_1e21_V_per_m2": -29.4, "asymmetry": 0.18}, "Sn5": {"Vzz_1e21_V_per_m2": -22.1, "asymmetry": 0.57}, "Sn6": {"Vzz_1e21_V_per_m2": -31.6, "asymmetry": 0.21}, "Sn7": {"Vzz_1e21_V_per_m2": -20.6, "asymmetry": 0.23}, "O1": {"Vzz_1e21_V_per_m2": 1.31, "asymmetry": 0.35, "Vzz_axis": "at 34° to its shortest bond (to Sn)", "isotope": "17O", "quadrupole_coupling_size_MHz": 0.813, "highest_NQR_line_MHz": 0.238}, "O2": {"Vzz_1e21_V_per_m2": -2.82, "asymmetry": 0.4, "Vzz_axis": "at 71° to its shortest bond (to Sn)", "isotope": "17O", "quadrupole_coupling_size_MHz": 1.75, "highest_NQR_line_MHz": 0.509}, "O3": {"Vzz_1e21_V_per_m2": 2.19, "asymmetry": 0.43, "Vzz_axis": "at 23° to its shortest bond (to Sn)", "isotope": "17O", "quadrupole_coupling_size_MHz": 1.36, "highest_NQR_line_MHz": 0.394}, "O4": {"Vzz_1e21_V_per_m2": 1.09, "asymmetry": 0.88, "Vzz_axis": "at 25° to its shortest bond (to Sn)", "isotope": "17O", "quadrupole_coupling_size_MHz": 0.678, "highest_NQR_line_MHz": 0.183}, "O5": {"Vzz_1e21_V_per_m2": -1.68, "asymmetry": 0.68, "Vzz_axis": "at 72° to its shortest bond (to Sn)", "isotope": "17O", "quadrupole_coupling_size_MHz": 1.04, "highest_NQR_line_MHz": 0.291}, "F1": {"Vzz_1e21_V_per_m2": 7.64, "asymmetry": 0.2}, "F2": {"Vzz_1e21_V_per_m2": 3.71, "asymmetry": 0.75}, "F3": {"Vzz_1e21_V_per_m2": 7.61, "asymmetry": 0.37}}}, "structure": {"cell": {"a": 14.868, "b": 7.437, "c": 22.221, "beta": 94.62}, "sites": [["Sn", "4e", 0, 0.138, 0.25], ["Sn", "8f", 0.0385, 0.2235, 0.0197], ["Sn", "8f", 0.0934, 0.114, 0.6333], ["Sn", "8f", 0.0963, 0.2964, 0.7977], ["Sn", "8f", 0.1366, 0.029, 0.4081], ["Sn", "8f", 0.1679, 0.3764, 0.1539], ["Sn", "8f", 0.2288, 0.4101, 0.9443], ["O", "8f", 0.006, 0.0404, 0.9415], ["O", "8f", 0.0288, -0.0544, 0.3204], ["O", "8f", 0.1375, 0.1474, 0.1011], ["O", "8f", 0.1689, 0.1679, 0.9821], ["O", "8f", 0.1956, 0.2024, 0.8631], ["F", "8f", 0.0359, 0.4019, 0.8686], ["F", "8f", 0.1341, 0.0411, 0.2248], ["F", "8f", 0.1762, 0.509, 0.5698]], "relaxed_in": "r²SCAN", "starting_structure": "a calculated one from the Materials Project"}, "ground_state": {"method": "r²SCAN", "program": "dft", "energy_above_hull_meV_per_atom": 76, "magnetic_order": "none"}, "notes_on_the_results": {"notes": ["By Löwdin's projections, O2's p orbital along the axis of Vzz holds 1.73 electrons, and the two across it 1.64 each on average; O3's p orbital along the axis of Vzz holds 1.63 electrons, and the two across it 1.69 each on average; O5's p orbital along the axis of Vzz holds 1.71 electrons, and the two across it 1.65 each on average. These counts move charge from anions to cations, so they compare only between sites with like neighbours, and to about 0.03 electron. In our tests an imbalance of under 0.2 electron followed the gradient poorly.", "Where the asymmetry is near 1, Vzz's sign and axis say little.", "The remaining notes are on the crystal's structure and ground state.", "The crystal's relaxation moved far from the starting structure."]}, "run_times": {"this_property": ["r²SCAN single point with electric field gradients (58 atoms, 50 k-points): 65 s on 16 vCPUs (Intel Xeon).", "r²SCAN single point (58 atoms, 50 k-points): 2.6 min on 16 vCPUs (Intel Xeon).", "Together these used 59 vCPU-minutes."]}}